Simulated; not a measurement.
{"formula": "C6H38B2MgN18", "space_group": "R-3", "property": "electric field gradients and quadrupole couplings", "method": {"name": "r²SCAN+rVV10", "program": "dft", "known_error": "In our tests on 74 crystals, 83 quadrupole couplings of various elements lay typically 10% from the measured ones, and within 25% four times in five, though small ones can be far off."}, "notes": ["The gradients are for atoms at rest. Vzz is the tensor's principal value of largest size. A coupling is the size of eQVzz/h, for the isotope's tabulated quadrupole moment Q (Stone, IAEA, INDC(NDS)-0833, 2021). A site's number counts its element's sites in the structure's order.", "Our tests had no ²H, and no ¹⁴N in a molecule. Where water or a CH₃, NH₃ or NH₄ group turns, a measured coupling is an average, and can be far smaller.", "The remaining notes are on the crystal's structure and ground state.", "In a crystal of molecules, the gap in r²SCAN+rVV10 was typically 35 to 45% narrower than by G₀W₀ in our tests."], "structure": {"cell": {"a": 11.529, "c": 13.854}, "sites": [["Mg", "3a", 0, 0, 0], ["B", "6c", 0, 0, 0.3267], ["C", "18f", 0.0449, 0.4522, 0.7573], ["N", "18f", 0.0185, 0.1587, 0.0988], ["N", "18f", 0.012, 0.5697, 0.3323], ["N", "18f", 0.0416, 0.6068, 0.1678], ["H", "6c", 0, 0, 0.4147], ["H", "18f", 0.0019, 0.6148, 0.1044], ["H", "18f", 0.001, 0.8706, 0.831], ["H", "18f", 0.027, 0.916, 0.2966], ["H", "18f", 0.021, 0.222, 0.4834], ["H", "18f", 0.0484, 0.5031, 0.6199], ["H", "18f", 0.0738, 0.85, 0.6674]], "relaxed_in": "r²SCAN+rVV10", "starting_structure": "a calculated one from the Materials Cloud three-dimensional crystals database, as copied in the data set Massive Atomic Diversity"}, "values": {"sites": {"Mg": {"Vzz_1e21_V_per_m2": -0.111, "asymmetry": 0.0, "isotope": "25Mg", "quadrupole_coupling_size_MHz": 0.535, "highest_NQR_line_MHz": 0.16}, "B": {"Vzz_1e21_V_per_m2": -0.29, "asymmetry": 0.0, "Vzz_axis": "along c (towards a neighbouring H)", "isotope": "11B", "quadrupole_coupling_size_MHz": 0.284, "highest_NQR_line_MHz": 0.142}, "C": {"Vzz_1e21_V_per_m2": 3.01, "asymmetry": 0.58}, "N1": {"Vzz_1e21_V_per_m2": 5.21, "asymmetry": 0.33, "isotope": "14N", "quadrupole_coupling_size_MHz": 2.58, "highest_NQR_line_MHz": 2.15}, "N2": {"Vzz_1e21_V_per_m2": -7.5, "asymmetry": 0.35, "isotope": "14N", "quadrupole_coupling_size_MHz": 3.71, "highest_NQR_line_MHz": 3.1}, "N3": {"Vzz_1e21_V_per_m2": -8.01, "asymmetry": 0.31, "isotope": "14N", "quadrupole_coupling_size_MHz": 3.96, "highest_NQR_line_MHz": 3.28}, "H1": {"Vzz_1e21_V_per_m2": 1.82, "asymmetry": 0.0, "isotope": "2H", "quadrupole_coupling_size_MHz": 0.126, "highest_NQR_line_MHz": 0.095}, "H2": {"Vzz_1e21_V_per_m2": 3.35, "asymmetry": 0.18, "isotope": "2H", "quadrupole_coupling_size_MHz": 0.231, "highest_NQR_line_MHz": 0.184}, "H3": {"Vzz_1e21_V_per_m2": 3.54, "asymmetry": 0.1, "isotope": "2H", "quadrupole_coupling_size_MHz": 0.244, "highest_NQR_line_MHz": 0.189}, "H4": {"Vzz_1e21_V_per_m2": 1.74, "asymmetry": 0.07, "isotope": "2H", "quadrupole_coupling_size_MHz": 0.12, "highest_NQR_line_MHz": 0.092}, "H5": {"Vzz_1e21_V_per_m2": 3.35, "asymmetry": 0.19, "isotope": "2H", "quadrupole_coupling_size_MHz": 0.231, "highest_NQR_line_MHz": 0.184}, "H6": {"Vzz_1e21_V_per_m2": 3.19, "asymmetry": 0.17, "isotope": "2H", "quadrupole_coupling_size_MHz": 0.22, "highest_NQR_line_MHz": 0.174}, "H7": {"Vzz_1e21_V_per_m2": 3.32, "asymmetry": 0.18, "isotope": "2H", "quadrupole_coupling_size_MHz": 0.229, "highest_NQR_line_MHz": 0.182}}}, "ground_state": {"method": "r²SCAN+rVV10", "program": "dft", "energy_above_hull_meV_per_atom": 128, "magnetic_order": "none"}, "notes_on_the_results": {"notes": ["By Löwdin's projections, B's p orbital along the axis of Vzz holds 1.00 electrons, and the two across it 0.96 each on average. These counts move charge from anions to cations, so they compare only between sites with like neighbours, and to about 0.03 electron. In our tests an imbalance of under 0.2 electron followed the gradient poorly."]}, "run_times": {"this_property": ["r²SCAN+rVV10 single point with electric field gradients (65 atoms, 81 k-points): 12 s on 16 vCPUs (AMD EPYC).", "r²SCAN+rVV10 single point (65 atoms, 81 k-points): 28 s on 16 vCPUs (Intel Xeon).", "Together these used 11 vCPU-minutes."]}}